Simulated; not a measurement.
{"material": "amorphous B₀.₆Hf₀.₄O₁.₄₆N₀.₁₆ on Si", "family": "amorphous insulators on silicon, germanium and other cubic channels", "design": {"channel": "Si", "host": "B", "guest": "Hf", "share": 0.4, "nitrogen": 0.1}, "what": "one periodic stack of amorphous B₀.₆Hf₀.₄O₁.₄₆N₀.₁₆ and Si(001), with two interfaces", "formula": "Hf20B30N10O86Si88", "method": "A stack is periodic, with two abrupt interfaces on Si(001), and has no native oxide, interlayer, hydrogen or fixed charge. The insulator has just enough extra anions to take the electrons of the faces' cut bonds. The insulator was melted and quenched between the faces by the learned potential PET-MAD, with every mass set to 25 u, under restraints that keep the channel whole, its back bonds free of anions, the anions apart and the film unpolarised. Then r²SCAN relaxed it for up to about eight steps at one k-point, with the channel's inner planes held, and lined up the two sides by the potentials at their atoms. The insulator's edges are medians over 6 cells of the glass alone, which PET-MAD quenched and r²SCAN relaxed. They are from PBE0 with 1/ε∞ of exact exchange, in one snapshot of PET-MAD's zero-point and 300 K vibrations. The channel's edges are HSE06's at r²SCAN's lattice, with the valence edge raised as spin–orbit coupling raises r²SCAN's. The code is our DFT code, but for the channel's lattice and spin–orbit shift and the glass's ε∞, which are VASP's.", "check_against_measurements": {"summary": "This method failed its check, against internal photoemission from one group on 12 channels and photoemission from seven groups on silicon. Between channels, a change in the insulator's conduction edge over the channel's valence edge was 0.68 eV off (root mean square), where 0.5 was allowed and predicting no change gives 0.70. A change of insulator was 0.69 eV off for electrons, against 0.64, and 0.87 for holes, against 0.92. Without silica, both were about twice as far off as predicting no change. Against internal photoemission, the conduction edges of insulators other than silica lay 0.5 eV too low on silicon, on average, and 0.5 eV too high on germanium. Barriers for holes were 0.7 eV too high on average, and Al₂O₃'s and HfO₂'s on silicon 0.9 to 2.3 eV too high. Nine of the alloy channels weren't compared, SiGe among them. The channel's gap, which the barrier for electrons subtracts, is unchecked, as are the density, the permittivity and the bonds.", "properties": {}}, "caveats": ["The potential feels no long-range field, and it sets where the ions near the interface end up, and so the interface's dipole. Melting eight pairs again in r²SCAN moved their mean barriers by up to 0.7 eV, and the standard errors leave that out.", "A stack has a gap if r²SCAN gives it over 0.3 eV at its one k-point. The others are averaged in, and the mean is unsound if they are the majority.", "By our own rule, a cell is partly crystallised if its cations' strongest Bragg peak is over half a perfect crystal's. Glassy ones have 0.15 to 0.4 of it, and some lie between.", "The hybrid's gaps of these glasses can miss those of real films by about 2 eV either way. Silica's is 9.9 eV against a measured 8.9 (Afanas'ev and Stesmans, 2000)."], "this_stack": {"electron_barrier_ev": 2.263, "hole_barrier_ev": 3.366, "r2scan_gap_at_one_k_point_ev": 0.474}, "mean_of_all_stacks": {"electron_barrier_ev": 1.865, "hole_barrier_ev": 3.765, "percent_with_a_gap": 90.0}, "partly_crystallised": false, "strongest_bragg_peak_of_the_cations": 0.149, "mean_atom_of_the_channel_faces": {"bonds_to_insulator_anions": 1.875, "bonds_to_insulator_cations": 0.0, "bonds_along_the_face": 0.0, "share_with_under_four_bonds": 0.125}, "largest_force_left_ev_angstrom": 0.059, "quench_ps": 13.8, "structure_from_learned_potential": {"lattice_angstrom": [[10.88, 0.0, 0.0], [0.0, 10.88, 0.0], [0.0, 0.0, 31.489]], "sites_fractional": [["Si", 0.9577, 0.9575, 0.4313], ["Si", 0.2597, 0.3009, 0.4377], ["Si", 0.0213, 0.5217, 0.4283], ["Si", 0.2332, 0.7211, 0.4319], ["Si", 0.5171, 0.0257, 0.4367], ["Si", 0.7438, 0.2122, 0.4374], ["Si", 0.4531, 0.4552, 0.4323], ["Si", 0.7594, 0.7612, 0.4261], ["Si", 0.1264, 0.3791, 0.3853], ["Si", 0.3682, 0.1369, 0.3955], ["Si", 0.1235, 0.8706, 0.3904], ["Si", 0.3741, 0.615, 0.388], ["Si", 0.6237, 0.3631, 0.3944], ["Si", 0.8701, 0.1121, 0.3868], ["Si", 0.6169, 0.8816, 0.3885], ["Si", 0.8747, 0.6235, 0.3854], ["Si", 0.9974, 0.2459, 0.3465], ["Si", 0.2499, 0.0033, 0.3492], ["Si", 0.0019, 0.75, 0.3446], ["Si", 0.25, 0.5003, 0.3429], ["Si", 0.4975, 0.2477, 0.3477], ["Si", 0.7442, 0.9964, 0.3437], ["Si", 0.4976, 0.7485, 0.3465], ["Si", 0.744, 0.4929, 0.3473], ["Si", 0.125, 0.125, 0.3023], ["Si", 0.375, 0.375, 0.3023], ["Si", 0.125, 0.625, 0.3023], ["Si", 0.375, 0.875, 0.3023], ["Si", 0.625, 0.125, 0.3023], ["Si", 0.875, 0.375, 0.3023], ["Si", 0.625, 0.625, 0.3023], ["Si", 0.875, 0.875, 0.3023], ["Si", 0.0, 0.0, 0.2591], ["Si", 0.25, 0.25, 0.2591], ["Si", 0.0, 0.5, 0.2591], ["Si", 0.25, 0.75, 0.2591], ["Si", 0.5, 0.0, 0.2591], ["Si", 0.75, 0.25, 0.2591], ["Si", 0.5, 0.5, 0.2591], ["Si", 0.75, 0.75, 0.2591], ["Si", 0.125, 0.375, 0.2159], ["Si", 0.375, 0.125, 0.2159], ["Si", 0.125, 0.875, 0.2159], ["Si", 0.375, 0.625, 0.2159], ["Si", 0.625, 0.375, 0.2159], ["Si", 0.875, 0.125, 0.2159], ["Si", 0.625, 0.875, 0.2159], ["Si", 0.875, 0.625, 0.2159], ["Si", 0.0, 0.25, 0.1728], ["Si", 0.25, 0.0, 0.1728], ["Si", 0.0, 0.75, 0.1728], ["Si", 0.25, 0.5, 0.1728], ["Si", 0.5, 0.25, 0.1728], ["Si", 0.75, 0.0, 0.1728], ["Si", 0.5, 0.75, 0.1728], ["Si", 0.75, 0.5, 0.1728], ["Si", 0.125, 0.125, 0.1296], ["Si", 0.375, 0.375, 0.1296], ["Si", 0.125, 0.625, 0.1296], ["Si", 0.375, 0.875, 0.1296], ["Si", 0.625, 0.125, 0.1296], ["Si", 0.875, 0.375, 0.1296], ["Si", 0.625, 0.625, 0.1296], ["Si", 0.875, 0.875, 0.1296], ["Si", 0.9981, 0.0004, 0.0843], ["Si", 0.2458, 0.2547, 0.0874], ["Si", 0.0026, 0.4997, 0.0834], ["Si", 0.2507, 0.7464, 0.0852], ["Si", 0.5013, 0.9994, 0.0881], ["Si", 0.75, 0.2498, 0.0853], ["Si", 0.4988, 0.5002, 0.0867], ["Si", 0.7596, 0.7427, 0.0877], ["Si", 0.1311, 0.3774, 0.0389], ["Si", 0.3708, 0.1242, 0.0485], ["Si", 0.1314, 0.8735, 0.0421], ["Si", 0.3731, 0.6181, 0.0413], ["Si", 0.6282, 0.3807, 0.0438], ["Si", 0.8642, 0.1238, 0.039], ["Si", 0.6347, 0.8743, 0.0496], ["Si", 0.8787, 0.6229, 0.0389], ["Si", 0.017, 0.2297, 0.0009], ["Si", 0.2331, 0.0272, 0.0018], ["Si", 0.9904, 0.771, 0.9984], ["Si", 0.2897, 0.4659, 0.9932], ["Si", 0.493, 0.251, 0.0087], ["Si", 0.7637, 0.9636, 0.9977], ["Si", 0.5207, 0.7416, 0.0096], ["Si", 0.719, 0.5293, 0.9978], ["O", 0.4545, 0.2361, 0.6422], ["O", 0.758, 0.8345, 0.7501], ["O", 0.8993, 0.1327, 0.6235], ["O", 0.1169, 0.1202, 0.9985], ["O", 0.0186, 0.0459, 0.4674], ["O", 0.5528, 0.1593, 0.9739], ["O", 0.9861, 0.2608, 0.9513], ["O", 0.7518, 0.4796, 0.9504], ["O", 0.5598, 0.0111, 0.8002], ["O", 0.6433, 0.6337, 0.5204], ["O", 0.9518, 0.1185, 0.8957], ["Hf", 0.0659, 0.1264, 0.6006], ["Hf", 0.606, 0.6407, 0.5801], ["O", 0.6036, 0.9576, 0.6725], ["O", 0.59, 0.8214, 0.5835], ["Hf", 0.2643, 0.6283, 0.623], ["O", 0.0346, 0.3595, 0.6727], ["B", 0.9129, 0.9595, 0.8201], ["O", 0.0895, 0.7419, 0.618], ["Hf", 0.9855, 0.3087, 0.5077], ["N", 0.7002, 0.9517, 0.9468], ["O", 0.6625, 0.2997, 0.8206], ["O", 0.4142, 0.7233, 0.847], ["Hf", 0.0236, 0.7636, 0.8893], ["O", 0.7235, 0.271, 0.5726], ["B", 0.0305, 0.1973, 0.9166], ["O", 0.836, 0.2474, 0.4756], ["B", 0.6271, 0.0456, 0.6432], ["Hf", 0.3017, 0.9142, 0.6953], ["O", 0.312, 0.7764, 0.6567], ["O", 0.2661, 0.3829, 0.8672], ["N", 0.6168, 0.6433, 0.7135], ["B", 0.1661, 0.2947, 0.8672], ["B", 0.5364, 0.9345, 0.5827], ["O", 0.3181, 0.7627, 0.9335], ["O", 0.4472, 0.9648, 0.476], ["O", 0.1447, 0.6483, 0.8673], ["O", 0.6508, 0.7442, 0.9104], ["N", 0.4304, 0.1813, 0.8827], ["O", 0.3313, 0.0631, 0.6604], ["Hf", 0.2568, 0.0392, 0.89], ["B", 0.1188, 0.2723, 0.6851], ["O", 0.4723, 0.4217, 0.722], ["O", 0.0436, 0.1682, 0.7667], ["O", 0.1837, 0.9991, 0.513], ["O", 0.2228, 0.2999, 0.7057], ["O", 0.6668, 0.6684, 0.6426], ["Hf", 0.3437, 0.3317, 0.7497], ["O", 0.8797, 0.6394, 0.8937], ["Hf", 0.467, 0.8378, 0.7964], ["O", 0.1692, 0.2818, 0.4784], ["B", 0.7776, 0.3849, 0.5682], ["O", 0.9381, 0.9333, 0.7754], ["B", 0.1476, 0.8329, 0.5936], ["B", 0.2396, 0.0061, 0.7943], ["O", 0.2749, 0.4977, 0.9429], ["N", 0.2343, 0.4348, 0.7915], ["O", 0.9498, 0.7277, 0.7483], ["B", 0.6821, 0.8434, 0.928], ["O", 0.0987, 0.3011, 0.5731], ["O", 0.864, 0.0671, 0.6949], ["B", 0.6264, 0.5892, 0.6732], ["O", 0.6632, 0.6603, 0.4473], ["Hf", 0.5836, 0.6423, 0.8583], ["B", 0.3497, 0.1714, 0.6394], ["Hf", 0.3239, 0.8929, 0.518], ["O", 0.2499, 0.2168, 0.613], ["O", 0.3232, 0.9442, 0.8186], ["Hf", 0.5514, 0.0747, 0.9186], ["B", 0.2096, 0.3302, 0.5903], ["B", 0.744, 0.3447, 0.8482], ["N", 0.8588, 0.8547, 0.4493], ["O", 0.4312, 0.374, 0.8176], ["O", 0.1172, 0.9532, 0.5986], ["O", 0.3992, 0.3514, 0.981], ["O", 0.2126, 0.9939, 0.7526], ["B", 0.0346, 0.484, 0.6775], ["B", 0.6312, 0.5981, 0.7563], ["Hf", 0.6929, 0.81, 0.6905], ["B", 0.8475, 0.5578, 0.8646], ["O", 0.4822, 0.3837, 0.5715], ["O", 0.4232, 0.8499, 0.7371], ["B", 0.3132, 0.4038, 0.8252], ["Hf", 0.4258, 0.3641, 0.9122], ["O", 0.6116, 0.3403, 0.9176], ["Hf", 0.5986, 0.319, 0.6137], ["B", 0.8261, 0.1185, 0.6577], ["O", 0.9785, 0.4549, 0.4707], ["B", 0.8837, 0.1549, 0.8615], ["O", 0.2394, 0.7833, 0.5694], ["O", 0.9364, 0.5472, 0.6952], ["O", 0.8762, 0.0792, 0.8266], ["O", 0.5782, 0.4732, 0.6604], ["B", 0.391, 0.4646, 0.5794], ["Hf", 0.3066, 0.6315, 0.8926], ["B", 0.1102, 0.391, 0.7956], ["Hf", 0.013, 0.7293, 0.677], ["O", 0.8825, 0.8742, 0.9931], ["Hf", 0.0272, 0.0404, 0.7228], ["O", 0.0411, 0.7374, 0.9524], ["O", 0.2843, 0.019, 0.9542], ["O", 0.1242, 0.5633, 0.6645], ["O", 0.6293, 0.12, 0.4513], ["B", 0.4608, 0.477, 0.6839], ["O", 0.2948, 0.758, 0.4763], ["O", 0.9202, 0.8679, 0.8473], ["O", 0.6285, 0.8429, 0.8364], ["O", 0.4294, 0.9562, 0.5637], ["O", 0.138, 0.9133, 0.8892], ["N", 0.0926, 0.2938, 0.8289], ["O", 0.6511, 0.0567, 0.8643], ["O", 0.0918, 0.1511, 0.6751], ["N", 0.2664, 0.4466, 0.589], ["Hf", 0.5154, 0.194, 0.8226], ["B", 0.6991, 0.4309, 0.9147], ["Hf", 0.8974, 0.5479, 0.7632], ["O", 0.5924, 0.0364, 0.6023], ["O", 0.8846, 0.4028, 0.5486], ["O", 0.124, 0.6229, 0.4422], ["O", 0.3673, 0.5349, 0.6671], ["N", 0.4725, 0.5295, 0.89], ["O", 0.8581, 0.8058, 0.6663], ["O", 0.7112, 0.4769, 0.5903], ["O", 0.7215, 0.5128, 0.7637], ["O", 0.4275, 0.5926, 0.5841], ["B", 0.6249, 0.9672, 0.8348], ["O", 0.1712, 0.0861, 0.8211], ["B", 0.0948, 0.1802, 0.8051], ["O", 0.8379, 0.2724, 0.8633], ["O", 0.8975, 0.5605, 0.8251], ["B", 0.4047, 0.8485, 0.939], ["O", 0.4374, 0.9318, 0.9067], ["O", 0.1041, 0.8822, 0.6959], ["B", 0.0733, 0.0506, 0.506], ["O", 0.4025, 0.1776, 0.7733], ["O", 0.616, 0.6378, 0.9904], ["O", 0.6988, 0.1512, 0.6531], ["O", 0.4753, 0.8451, 0.9748], ["B", 0.878, 0.8279, 0.7587], ["O", 0.5697, 0.6506, 0.7907], ["N", 0.7378, 0.4711, 0.871], ["O", 0.0139, 0.1197, 0.5365], ["N", 0.1568, 0.2102, 0.9015], ["O", 0.5136, 0.521, 0.475], ["B", 0.6075, 0.6049, 0.4809], ["O", 0.0216, 0.4196, 0.7674]]}, "structure_after_r2scan": {"lattice_angstrom": [[10.88, 0.0, 0.0], [0.0, 10.88, 0.0], [0.0, 0.0, 31.489]], "sites_fractional": [["Si", 0.9682, 0.9599, 0.4322], ["Si", 0.2665, 0.3029, 0.4366], ["Si", 0.0242, 0.525, 0.428], ["Si", 0.2344, 0.7257, 0.432], ["Si", 0.5228, 0.028, 0.4361], ["Si", 0.7498, 0.2143, 0.4368], ["Si", 0.458, 0.4577, 0.4322], ["Si", 0.7604, 0.7636, 0.4284], ["Si", 0.1298, 0.3808, 0.3852], ["Si", 0.371, 0.1381, 0.3952], ["Si", 0.127, 0.8713, 0.3888], ["Si", 0.3777, 0.6181, 0.3886], ["Si", 0.6268, 0.3652, 0.394], ["Si", 0.8768, 0.115, 0.3871], ["Si", 0.6192, 0.8829, 0.3884], ["Si", 0.8745, 0.624, 0.3862], ["Si", 0.0007, 0.2485, 0.3463], ["Si", 0.2526, 0.0053, 0.3487], ["Si", 0.001, 0.7503, 0.3452], ["Si", 0.2524, 0.5036, 0.3434], ["Si", 0.5001, 0.249, 0.3477], ["Si", 0.748, 0.9981, 0.3447], ["Si", 0.4996, 0.7501, 0.3465], ["Si", 0.7452, 0.4945, 0.3473], ["Si", 0.125, 0.125, 0.3023], ["Si", 0.375, 0.375, 0.3023], ["Si", 0.125, 0.625, 0.3023], ["Si", 0.375, 0.875, 0.3023], ["Si", 0.625, 0.125, 0.3023], ["Si", 0.875, 0.375, 0.3023], ["Si", 0.625, 0.625, 0.3023], ["Si", 0.875, 0.875, 0.3023], ["Si", 0.0, 0.0, 0.2591], ["Si", 0.25, 0.25, 0.2591], ["Si", 0.0, 0.5, 0.2591], ["Si", 0.25, 0.75, 0.2591], ["Si", 0.5, 0.0, 0.2591], ["Si", 0.75, 0.25, 0.2591], ["Si", 0.5, 0.5, 0.2591], ["Si", 0.75, 0.75, 0.2591], ["Si", 0.125, 0.375, 0.2159], ["Si", 0.375, 0.125, 0.2159], ["Si", 0.125, 0.875, 0.2159], ["Si", 0.375, 0.625, 0.2159], ["Si", 0.625, 0.375, 0.2159], ["Si", 0.875, 0.125, 0.2159], ["Si", 0.625, 0.875, 0.2159], ["Si", 0.875, 0.625, 0.2159], ["Si", 0.0, 0.25, 0.1728], ["Si", 0.25, 0.0, 0.1728], ["Si", 0.0, 0.75, 0.1728], ["Si", 0.25, 0.5, 0.1728], ["Si", 0.5, 0.25, 0.1728], ["Si", 0.75, 0.0, 0.1728], ["Si", 0.5, 0.75, 0.1728], ["Si", 0.75, 0.5, 0.1728], ["Si", 0.125, 0.125, 0.1296], ["Si", 0.375, 0.375, 0.1296], ["Si", 0.125, 0.625, 0.1296], ["Si", 0.375, 0.875, 0.1296], ["Si", 0.625, 0.125, 0.1296], ["Si", 0.875, 0.375, 0.1296], ["Si", 0.625, 0.625, 0.1296], ["Si", 0.875, 0.875, 0.1296], ["Si", 0.9961, 0.0017, 0.0849], ["Si", 0.2455, 0.2548, 0.0875], ["Si", 0.0013, 0.4999, 0.0833], ["Si", 0.2492, 0.7471, 0.0861], ["Si", 0.5011, 0.0002, 0.0883], ["Si", 0.7504, 0.2511, 0.085], ["Si", 0.4979, 0.5016, 0.0868], ["Si", 0.758, 0.7446, 0.0877], ["Si", 0.1305, 0.3775, 0.0385], ["Si", 0.3698, 0.1237, 0.0484], ["Si", 0.1253, 0.8716, 0.0437], ["Si", 0.3715, 0.6221, 0.0417], ["Si", 0.6274, 0.3831, 0.0435], ["Si", 0.8666, 0.1253, 0.0384], ["Si", 0.6334, 0.876, 0.0494], ["Si", 0.8763, 0.625, 0.0389], ["Si", 0.0237, 0.2259, 0.0001], ["Si", 0.2311, 0.0197, 0.0045], ["Si", 0.9861, 0.7728, 0.9982], ["Si", 0.2864, 0.4726, 0.9942], ["Si", 0.4875, 0.2574, 0.0093], ["Si", 0.7626, 0.9659, 0.9981], ["Si", 0.5148, 0.7485, 0.0089], ["Si", 0.7143, 0.5368, 0.9983], ["O", 0.4711, 0.2336, 0.6348], ["O", 0.7623, 0.843, 0.7497], ["O", 0.9114, 0.1554, 0.6211], ["O", 0.1241, 0.117, 0.9918], ["O", 0.0451, 0.0334, 0.4683], ["O", 0.5413, 0.1713, 0.9719], ["O", 0.9888, 0.2634, 0.9513], ["O", 0.7546, 0.4913, 0.9508], ["O", 0.5579, 0.0243, 0.8002], ["O", 0.6724, 0.5885, 0.5219], ["O", 0.953, 0.1326, 0.8931], ["Hf", 0.0787, 0.14, 0.599], ["Hf", 0.6229, 0.62, 0.5801], ["O", 0.6093, 0.9641, 0.6698], ["O", 0.6325, 0.801, 0.5731], ["Hf", 0.2717, 0.6428, 0.6232], ["O", 0.0384, 0.3703, 0.6711], ["B", 0.916, 0.976, 0.8181], ["O", 0.0934, 0.7529, 0.6189], ["Hf", 0.9957, 0.3109, 0.5059], ["N", 0.6948, 0.9615, 0.9475], ["O", 0.6601, 0.316, 0.8214], ["O", 0.414, 0.7349, 0.8477], ["Hf", 0.0201, 0.7779, 0.8897], ["O", 0.7236, 0.2821, 0.5689], ["B", 0.0339, 0.2041, 0.9159], ["O", 0.8446, 0.2474, 0.4745], ["B", 0.6429, 0.0405, 0.6379], ["Hf", 0.3083, 0.9263, 0.6964], ["O", 0.315, 0.7869, 0.6586], ["O", 0.2672, 0.3923, 0.8675], ["N", 0.6195, 0.6525, 0.7146], ["B", 0.1702, 0.3023, 0.8673], ["B", 0.5737, 0.9102, 0.5775], ["O", 0.3153, 0.7766, 0.9331], ["O", 0.4554, 0.9692, 0.4763], ["O", 0.1412, 0.6653, 0.8677], ["O", 0.6347, 0.7549, 0.912], ["N", 0.4312, 0.1955, 0.8811], ["O", 0.3413, 0.0731, 0.6605], ["Hf", 0.2593, 0.0456, 0.8857], ["B", 0.1239, 0.2851, 0.6843], ["O", 0.4732, 0.4286, 0.7225], ["O", 0.0503, 0.1805, 0.7651], ["O", 0.2082, 0.0196, 0.5183], ["O", 0.2253, 0.3169, 0.7056], ["O", 0.6644, 0.6756, 0.643], ["Hf", 0.3406, 0.3477, 0.7515], ["O", 0.8653, 0.6658, 0.8917], ["Hf", 0.4706, 0.847, 0.7978], ["O", 0.1753, 0.2815, 0.4771], ["B", 0.7958, 0.3867, 0.5699], ["O", 0.9399, 0.9489, 0.7733], ["B", 0.1497, 0.8449, 0.5947], ["B", 0.2413, 0.0172, 0.7945], ["O", 0.2743, 0.5077, 0.9438], ["N", 0.2297, 0.4539, 0.7931], ["O", 0.9561, 0.7394, 0.75], ["B", 0.6701, 0.8528, 0.9295], ["O", 0.1208, 0.3092, 0.5692], ["O", 0.8721, 0.0747, 0.6908], ["B", 0.6308, 0.5968, 0.6747], ["O", 0.6628, 0.6743, 0.4534], ["Hf", 0.5809, 0.6512, 0.86], ["B", 0.3618, 0.176, 0.6371], ["Hf", 0.3368, 0.8956, 0.5191], ["O", 0.2622, 0.2255, 0.6125], ["O", 0.3237, 0.9569, 0.8201], ["Hf", 0.5538, 0.0871, 0.9172], ["B", 0.2288, 0.3395, 0.5883], ["B", 0.744, 0.3602, 0.8482], ["N", 0.8635, 0.86, 0.4479], ["O", 0.4283, 0.3892, 0.816], ["O", 0.1195, 0.9649, 0.6005], ["O", 0.3943, 0.3588, 0.9826], ["O", 0.2176, 0.0038, 0.7528], ["B", 0.0403, 0.4945, 0.6777], ["B", 0.6336, 0.6102, 0.7575], ["Hf", 0.6968, 0.8168, 0.6901], ["B", 0.8422, 0.5738, 0.8649], ["O", 0.5163, 0.43, 0.5771], ["O", 0.4282, 0.8613, 0.7382], ["B", 0.3114, 0.4201, 0.8258], ["Hf", 0.4247, 0.3744, 0.9134], ["O", 0.611, 0.3533, 0.9189], ["Hf", 0.6193, 0.3257, 0.6165], ["B", 0.837, 0.128, 0.6539], ["O", 0.9811, 0.4588, 0.4705], ["B", 0.8861, 0.1712, 0.8592], ["O", 0.2405, 0.7965, 0.5699], ["O", 0.9448, 0.5573, 0.6969], ["O", 0.8792, 0.096, 0.824], ["O", 0.5882, 0.4776, 0.6628], ["B", 0.4069, 0.4911, 0.5813], ["Hf", 0.3038, 0.6455, 0.8944], ["B", 0.1082, 0.4038, 0.797], ["Hf", 0.0203, 0.7391, 0.6782], ["O", 0.8798, 0.8762, 0.9902], ["Hf", 0.0328, 0.0527, 0.7213], ["O", 0.0396, 0.7409, 0.9521], ["O", 0.2877, 0.9859, 0.9576], ["O", 0.1305, 0.5729, 0.6642], ["O", 0.6368, 0.1205, 0.4498], ["B", 0.4672, 0.4851, 0.6846], ["O", 0.2926, 0.768, 0.4764], ["O", 0.9248, 0.8842, 0.8451], ["O", 0.6319, 0.8578, 0.8366], ["O", 0.4582, 0.9285, 0.5639], ["O", 0.1347, 0.9284, 0.8904], ["N", 0.0963, 0.302, 0.8288], ["O", 0.6556, 0.0724, 0.8633], ["O", 0.1012, 0.163, 0.6743], ["N", 0.2856, 0.4556, 0.5882], ["Hf", 0.5141, 0.2086, 0.8219], ["B", 0.6987, 0.4431, 0.9156], ["Hf", 0.9, 0.5601, 0.7648], ["O", 0.6323, 0.0119, 0.5967], ["O", 0.903, 0.3982, 0.5502], ["O", 0.1248, 0.6283, 0.4415], ["O", 0.3783, 0.5468, 0.6664], ["N", 0.4684, 0.5387, 0.89], ["O", 0.8631, 0.8088, 0.6671], ["O", 0.7477, 0.4757, 0.5983], ["O", 0.7247, 0.5261, 0.7653], ["O", 0.4308, 0.6209, 0.5837], ["B", 0.627, 0.9822, 0.8344], ["O", 0.1687, 0.0933, 0.821], ["B", 0.0957, 0.1906, 0.8045], ["O", 0.8411, 0.2889, 0.8612], ["O", 0.9004, 0.5688, 0.8266], ["B", 0.376, 0.8838, 0.9455], ["O", 0.4321, 0.9532, 0.9079], ["O", 0.1093, 0.8938, 0.6962], ["B", 0.0939, 0.0564, 0.5073], ["O", 0.3951, 0.1906, 0.7738], ["O", 0.6094, 0.6428, 0.9894], ["O", 0.7077, 0.1532, 0.6478], ["O", 0.4643, 0.8581, 0.9779], ["B", 0.8824, 0.8393, 0.7588], ["O", 0.571, 0.6635, 0.7915], ["N", 0.7369, 0.484, 0.8719], ["O", 0.0237, 0.1246, 0.5353], ["N", 0.1613, 0.2172, 0.9015], ["O", 0.5185, 0.5202, 0.4753], ["B", 0.6196, 0.5941, 0.4834], ["O", 0.0188, 0.4274, 0.7686]]}, "definitions": "The barrier for holes is the channel's valence edge less the insulator's, and that for electrons is the insulator's conduction edge less the channel's. By our own rule, the glass's valence edge passes over one filled level for every 20 anions, which in oxides usually puts it 0.2 to 0.7 eV under the highest, and with nitrogen can put it further. Its conduction edge passes over up to as many empty levels that are spread over fewer than ten atoms.", "run_times": ["r²SCAN and HSE06 on the channel's crystal in our DFT code (8 atoms): 26 s on 16 vCPUs (Intel Xeon).", "melt, quench and vibrations of the glass with PET-MAD, 6 runs (118 atoms): 1,374 to 3,660 s each on 4 vCPUs (AMD EPYC, Intel Xeon).", "r²SCAN relaxation of the glass in our DFT code, 6 runs (118 atoms): 161 to 790 s each on 16 vCPUs (AMD EPYC, Intel Xeon).", "levels of the glass in our DFT code, once with HSE06 and twice with dielectric-dependent PBE0, 6 runs (118 atoms): 433 to 765 s each on 16 vCPUs (AMD EPYC, Intel Xeon).", "melt and quench of the insulator on the channel with PET-MAD, 10 runs (234 atoms): 495 to 1,860 s each on 16 vCPUs (AMD EPYC, Intel Xeon).", "r²SCAN relaxation of the stack in our DFT code, 10 runs (234 atoms): 176 to 423 s each on 16 vCPUs (AMD EPYC, Intel Xeon)."]}